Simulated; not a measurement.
{"formula": "Ca3Zn8Al3", "space_group": "Immm", "property": "electric field gradients and quadrupole couplings", "method": {"name": "r²SCAN", "program": "dft", "known_error": "In our tests on 74 crystals, 83 quadrupole couplings of various elements lay typically 10% from the measured ones, and within 25% four times in five, though small ones can be far off."}, "notes": ["The gradients are for atoms at rest. Vzz is the tensor's principal value of largest size. A coupling is the size of eQVzz/h, for the isotope's tabulated quadrupole moment Q (Stone, IAEA, INDC(NDS)-0833, 2021). A site's number counts its element's sites in the structure's order."], "caution": "Some of these results are doubtful; see the notes after them.", "values": {"sites": {"Ca1": {"Vzz_1e21_V_per_m2": 1.75, "asymmetry": 0.07, "isotope": "43Ca", "quadrupole_coupling_size_MHz": 1.73, "highest_NQR_line_MHz": 0.371}, "Ca2": {"Vzz_1e21_V_per_m2": -1.15, "asymmetry": 0.61, "isotope": "43Ca", "quadrupole_coupling_size_MHz": 1.13, "highest_NQR_line_MHz": 0.233}, "Zn1": {"Vzz_1e21_V_per_m2": 2.23, "asymmetry": 0.59, "isotope": "67Zn", "quadrupole_coupling_size_MHz": 6.59, "highest_NQR_line_MHz": 1.86}, "Zn2": {"Vzz_1e21_V_per_m2": 2.43, "asymmetry": 0.93, "isotope": "67Zn", "quadrupole_coupling_size_MHz": 7.17, "highest_NQR_line_MHz": 1.92}, "Al1": {"Vzz_1e21_V_per_m2": -1.06, "asymmetry": 0.81, "Vzz_axis": "along c", "isotope": "27Al", "quadrupole_coupling_size_MHz": 3.76, "highest_NQR_line_MHz": 1.03}, "Al2": {"Vzz_1e21_V_per_m2": -1.17, "asymmetry": 0.4, "Vzz_axis": "along c", "isotope": "27Al", "quadrupole_coupling_size_MHz": 4.15, "highest_NQR_line_MHz": 1.21}}}, "structure": {"cell": {"a": 4.275, "b": 9.429, "c": 12.849}, "sites": [["Ca", "2a", 0, 0, 0], ["Ca", "4i", 0, 0, 0.3002], ["Zn", "8l", 0, 0.2787, 0.1337], ["Zn", "8l", 0, 0.3616, 0.3337], ["Al", "2d", 0.5, 0, 0.5], ["Al", "4h", 0, 0.2048, 0.5]], "relaxed_in": "r²SCAN", "starting_structure": "a calculated one from the Alexandria database"}, "ground_state": {"method": "r²SCAN", "program": "dft", "energy_above_hull_meV_per_atom": 21, "magnetic_order": "none"}, "notes_on_the_results": {"notes": ["By Löwdin's projections, Al1's p orbital along the axis of Vzz holds 1.11 electrons, and the two across it 0.83 each on average; Al2's p orbital along the axis of Vzz holds 1.13 electrons, and the two across it 0.97 each on average. These counts move charge from anions to cations, so they compare only between sites with like neighbours, and to about 0.03 electron. In our tests such counts followed large changes of a gradient, but not always those of about 10%.", "At Ca1, Ca2, Zn1 and Zn2, a coarser mesh of k-points may change the gradient by up to a quarter, or by 0.04 × 10²¹ V/m² where it is small.", "Where the asymmetry is near 1, Vzz's sign and axis say little."]}, "run_times": {"this_property": ["r²SCAN single point with electric field gradients, 2 runs (14 atoms): 11 s (400 k-points) and 15 s (675 k-points) on 16 vCPUs (AMD EPYC).", "r²SCAN single point (14 atoms, 400 k-points): 13 s on 16 vCPUs (AMD EPYC).", "Together these used 10 vCPU-minutes."]}}